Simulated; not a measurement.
{"formula": "Zr3CuZn8", "space_group": "R3m", "property": "magnetic ground state among collinear orders", "method": {"name": "r²SCAN", "program": "dft", "known_error": "On metals with no moment on V to Ni or in an f shell in our tests, it told rightly whether a magnet has a net moment or is an antiferromagnet in 4 of 7, gave moments to 7 of 18 that have no magnetic order, and made weak magnets' moments several times too large. Its competing phases and elements may have used any of our builds. Put on one zero, their energies agreed within 0.13 meV per atom in nine of ten, but about one magnetic run in fifty ended in another state."}, "notes": ["The moments are spins alone, and a site's is that within a sphere whose radius is about 0.4 of its atom's shortest bond.", "A label such as Zr1 counts that element's sites, in the structure's order.", "r²SCAN can give a metal moments that are too large, or that the real one lacks, and can choose the wrong order."], "caution": "Some of these results are doubtful; see the notes after them.", "values": {"magnetic_order": "ferromagnetic", "kind_of_order_is_decided_in_this_method": true, "net_moment_μB_per_formula_unit": 1.88, "magnetisation_T": 0.12, "site_moments_μB": {"Zr1": 0.05, "Zr2": 0.55, "Zr3": 0.53}, "spin_polarisation_at_fermi_level_percent": -10, "list_of_orders": [{"order": "parallel spins", "energy_meV_per_magnetic_atom": 0}, {"order": "spins opposed in none of the Zr2–Zr3 pairs at 3.16 Å and all at 7.83 Å", "energy_meV_per_magnetic_atom": 2.5}, {"order": "spins opposed in 1/3 of the Zr2–Zr3 pairs at 3.16 Å and 1/3 at 7.83 Å (0.3 to 0.5 μB on Zr)", "energy_meV_per_magnetic_atom": 27}, {"order": "spins opposed in 1/3 of the Zr2–Zr3 pairs at 3.16 Å and half at 7.83 Å (0.2 to 0.5 μB on Zr)", "energy_meV_per_magnetic_atom": 29}]}, "structure": {"cell": {"a": 5.112, "c": 25.169}, "sites": [["Zr", "3a", 0, 0, 0], ["Zr", "3a", 0, 0, 0.1276], ["Zr", "3a", 0, 0, 0.5061], ["Cu", "3a", 0, 0, 0.6294], ["Zn", "3a", 0, 0, 0.3152], ["Zn", "3a", 0, 0, 0.8149], ["Zn", "9b", 0.1662, 0.8338, 0.3976], ["Zn", "9b", 0.1662, 0.8338, 0.8989]], "relaxed_in": "r²SCAN", "starting_structure": "a calculated one from the Alexandria database"}, "ground_state": {"method": "r²SCAN", "program": "dft", "energy_above_hull_meV_per_atom": 84}, "notes_on_the_results": {"notes": ["By their coarse meshes of k-points, the list's energies can be several meV off.", "The polarisation is averaged over about 0.1 eV, and is negative since it favours the minority spin.", "This is the lowest state found from ten collinear starts. The list's distances and energies, per magnetic atom, are from rougher runs with fewer k-points, on the structure relaxed from parallel spins. With the full k-points, and relaxed only where that promised a gain, the best other state lies 4.8 meV per magnetic atom higher. The list leaves out further states, from +30 up. The atoms that count as magnetic here are 2/3 of the Zr."]}}